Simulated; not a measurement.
{"formula": "Ag3PdF8", "space_group": "C222", "property": "magnetocrystalline anisotropy and orbital moments", "method": {"name": "r²SCAN with spin–orbit coupling, by second variation with a local stand-in for r²SCAN's exchange–correlation kernel in the spins' response", "program": "dft", "known_error": "On 20 ferromagnetic metals in our tests, given their measured structures and orders, it had the measured easy direction for 15 and the anisotropy constant within a factor of two for 10, but another order can reverse its sign."}, "notes": ["These values belong to the calculated collinear order, which may well not be the real one, and another order would have others.", "The finest k-mesh has 2,400 points, with 119 empty bands and a smearing of 0.1 eV.", "An element's sites are numbered as they come in the structure.", "The remaining notes are on the crystal's structure and ground state.", "Without a U, r²SCAN can turn an insulating oxide or halide with moments into a metal.", "r²SCAN can give a metal moments that are too large, or that the real one lacks, and can choose the wrong order."], "caution": "The crystal's structure or ground state is in some doubt; see the notes after the results.", "values": {"anisotropy_constant_MJ_per_m3": null}, "structure": {"cell": {"a": 5.573, "b": 10.806, "c": 6.856}, "sites": [["Ag", "2a", 0, 0, 0], ["Ag", "4k", 0.25, 0.25, 0.7568], ["Pd", "2d", 0, 0, 0.5], ["F", "4g", 0, 0.1956, 0], ["F", "4h", 0, 0.1795, 0.5], ["F", "8l", 0.2352, 0.0055, 0.7044]], "relaxed_in": "r²SCAN", "starting_structure": "a calculated one from the Alexandria database"}, "ground_state": {"method": "r²SCAN", "program": "dft", "energy_above_hull_meV_per_atom": 83, "magnetic_order": "ferromagnetic", "kind_of_order_is_decided_in_this_method": false}, "notes_on_the_results": {"notes": ["None of the figures below is given as a value, since it is an oxide or a halide that comes out as a metal, which is often false and then spoils the anisotropy.", "Spin–orbit coupling is added to the collinear state by second variation. In r²SCAN the spin moments within atomic spheres are Ag1 0.34, Ag2 0.13, F1 0.11 μB. The net spin moment gives μ₀M = 0.05 T.", "The easiest direction comes out as c. Spins along b cost 0.167 meV per magnetic atom more, and along a, the hardest, 0.523. The barrier between the first two is K = 0.130 MJ/m³, to within about 0.205 from the k-points and their smearing.", "Orbital moments within atomic spheres, in second variation, with the spins along c and then along b, and positive where parallel to the atom's spin: Ag1 0.089 and 0.013; Ag2 0.022 and 0.052; F1 −0.010 and −0.003 μB.", "The remaining notes are on the crystal's structure and ground state.", "The crystal lies 83 meV per atom above another structure of this formula, one built by analogy with a form of CeAg₃F₈, in space group R-3m.", "The magnetic order is undecided, since the lowest states are too close to rank with confidence."]}, "run_times": {"this_property": ["r²SCAN single point with force-theorem magnetic anisotropy, 2 runs (12 atoms, 300 k-points, spin-polarised): 92 s and 5.1 min (2,400-point k-mesh for the non-self-consistent bands) on 16 vCPUs (AMD EPYC).", "pymatgen, Ewald sums of magnetic dipoles: 2 s on 4 vCPUs (AMD EPYC).", "Together these used 1.8 vCPU-hours."]}}